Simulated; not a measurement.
{"formula": "SiN2", "space_group": "Pa-3", "property": "electric field gradients and quadrupole couplings", "method": {"name": "r²SCAN", "program": "dft", "known_error": "In our tests on 74 crystals, 83 quadrupole couplings of various elements lay typically 10% from the measured ones, and within 25% four times in five, though small ones can be far off."}, "notes": ["The gradients are for atoms at rest. Vzz is the tensor's principal value of largest size. A coupling is the size of eQVzz/h, for the isotope's tabulated quadrupole moment Q (Stone, IAEA, INDC(NDS)-0833, 2021).", "The remaining notes are on the crystal's structure and ground state.", "The gap in r²SCAN is typically 20 to 30% too narrow, by our tests."], "structure": {"cell": {"a": 4.44}, "sites": [["Si", "4a", 0, 0, 0], ["N", "8c", 0.4043, 0.4043, 0.4043]], "relaxed_in": "r²SCAN", "starting_structure": "a calculated one from the Open Quantum Materials Database"}, "values": {"sites": {"Si": {"Vzz_1e21_V_per_m2": 0.099, "asymmetry": 0.0}, "N": {"Vzz_1e21_V_per_m2": 9.64, "asymmetry": 0.0, "Vzz_axis": "along ⟨111⟩ (towards a neighbouring N)", "isotope": "14N", "quadrupole_coupling_size_MHz": 4.76, "highest_NQR_line_MHz": 3.57}}}, "ground_state": {"method": "r²SCAN", "program": "dft", "energy_above_hull_meV_per_atom": 375, "magnetic_order": "none"}, "notes_on_the_results": {"notes": ["By Löwdin's projections, N's p orbital along the axis of Vzz holds 1.08 electrons, and the two across it 1.55 each on average. These counts move charge from anions to cations, so they compare only between sites with like neighbours, and to about 0.03 electron. They can explain a change of tens of percent in a gradient, but no smaller one."]}, "run_times": {"this_property": ["r²SCAN single point with electric field gradients (12 atoms, 432 k-points): 2 s on 4 vCPUs (AMD EPYC).", "r²SCAN single point (12 atoms, 432 k-points): 2 s on 4 vCPUs (AMD EPYC).", "Together these used 16 vCPU-seconds."]}}